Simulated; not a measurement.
{"material": "amorphous La₀.₉Lu₀.₁O₀.₉₁N₀.₃₉ on GaP", "family": "amorphous insulators on silicon, germanium and other cubic channels", "design": {"channel": "GaP", "host": "La", "guest": "Lu", "share": 0.1, "nitrogen": 0.3}, "what": "one periodic stack of amorphous La₀.₉Lu₀.₁O₀.₉₁N₀.₃₉ and GaP(001), with two interfaces", "formula": "Ga48La43Lu5N22O51P40", "method": "A stack is periodic, with two abrupt interfaces on GaP(001), and has no native oxide, interlayer, hydrogen or fixed charge. Both of the channel's faces end in Ga. The insulator has just enough extra anions to take the electrons of the faces' cut bonds. The insulator was melted and quenched between the faces by the learned potential PET-MAD, with every mass set to 25 u, under restraints that keep the channel whole, its back bonds free of anions, the anions apart and the film unpolarised. Then r²SCAN relaxed it for up to about eight steps at one k-point, with the channel's inner planes held, and lined up the two sides by the potentials at their atoms. The insulator's edges are medians over 6 cells of the glass alone, which PET-MAD quenched and r²SCAN relaxed. They are from PBE0 with 1/ε∞ of exact exchange, in one snapshot of PET-MAD's zero-point and 300 K vibrations. The channel's edges are HSE06's at r²SCAN's lattice, with the valence edge raised as spin–orbit coupling raises r²SCAN's. The code is our DFT code, but for the channel's lattice and spin–orbit shift and the glass's ε∞, which are VASP's.", "check_against_measurements": {"summary": "This method failed its check, against internal photoemission from one group on 12 channels and photoemission from seven groups on silicon. Between channels, a change in the insulator's conduction edge over the channel's valence edge was 0.68 eV off (root mean square), where 0.5 was allowed and predicting no change gives 0.70. A change of insulator was 0.69 eV off for electrons, against 0.64, and 0.87 for holes, against 0.92. Without silica, both were about twice as far off as predicting no change. Against internal photoemission, the conduction edges of insulators other than silica lay 0.5 eV too low on silicon, on average, and 0.5 eV too high on germanium. Barriers for holes were 0.7 eV too high on average, and Al₂O₃'s and HfO₂'s on silicon 0.9 to 2.3 eV too high. Nine of the alloy channels weren't compared, SiGe among them. The channel's gap, which the barrier for electrons subtracts, is unchecked, as are the density, the permittivity and the bonds.", "properties": {}}, "caveats": ["The potential feels no long-range field, and it sets where the ions near the interface end up, and so the interface's dipole. Melting eight pairs again in r²SCAN moved their mean barriers by up to 0.7 eV, and the standard errors leave that out.", "A stack has a gap if r²SCAN gives it over 0.3 eV at its one k-point. The others are averaged in, and the mean is unsound if they are the majority.", "By our own rule, a cell is partly crystallised if its cations' strongest Bragg peak is over half a perfect crystal's. Glassy ones have 0.15 to 0.4 of it, and some lie between.", "The hybrid's gaps of these glasses can miss those of real films by about 2 eV either way. Silica's is 9.9 eV against a measured 8.9 (Afanas'ev and Stesmans, 2000)."], "this_stack": {"electron_barrier_ev": -0.06, "hole_barrier_ev": 0.947, "r2scan_gap_at_one_k_point_ev": 1.676}, "mean_of_all_stacks": {"electron_barrier_ev": 0.329, "hole_barrier_ev": 0.557, "percent_with_a_gap": 100.0}, "partly_crystallised": false, "strongest_bragg_peak_of_the_cations": 0.375, "mean_atom_of_the_channel_faces": {"bonds_to_insulator_anions": 1.938, "bonds_to_insulator_cations": 0.0, "bonds_along_the_face": 0.0, "share_with_under_four_bonds": 0.062}, "largest_force_left_ev_angstrom": 0.652, "quench_ps": 14.1, "structure_from_learned_potential": {"lattice_angstrom": [[10.9, 0.0, 0.0], [0.0, 10.9, 0.0], [0.0, 0.0, 33.823]], "sites_fractional": [["Ga", 0.9523, 0.9489, 0.4089], ["Ga", 0.2916, 0.2873, 0.4095], ["Ga", 0.9973, 0.4931, 0.4024], ["Ga", 0.2021, 0.7077, 0.4048], ["Ga", 0.508, 0.0013, 0.3961], ["Ga", 0.7706, 0.2742, 0.4102], ["Ga", 0.5217, 0.506, 0.4055], ["Ga", 0.7455, 0.7275, 0.4076], ["P", 0.1374, 0.3728, 0.3645], ["P", 0.3719, 0.13, 0.3648], ["P", 0.114, 0.8685, 0.3659], ["P", 0.3741, 0.6262, 0.3667], ["P", 0.6332, 0.3734, 0.3638], ["P", 0.8744, 0.1197, 0.3692], ["P", 0.6304, 0.8664, 0.3625], ["P", 0.8727, 0.6207, 0.3619], ["Ga", 0.0035, 0.2465, 0.3256], ["Ga", 0.2438, 0.9962, 0.3235], ["Ga", 0.9953, 0.7467, 0.3223], ["Ga", 0.2522, 0.5011, 0.3233], ["Ga", 0.504, 0.2538, 0.3229], ["Ga", 0.753, 0.0023, 0.3235], ["Ga", 0.4952, 0.748, 0.3229], ["Ga", 0.7501, 0.4987, 0.3221], ["P", 0.125, 0.125, 0.282], ["P", 0.375, 0.375, 0.282], ["P", 0.125, 0.625, 0.282], ["P", 0.375, 0.875, 0.282], ["P", 0.625, 0.125, 0.282], ["P", 0.875, 0.375, 0.282], ["P", 0.625, 0.625, 0.282], ["P", 0.875, 0.875, 0.282], ["Ga", 0.0, 0.0, 0.2417], ["Ga", 0.25, 0.25, 0.2417], ["Ga", 0.0, 0.5, 0.2417], ["Ga", 0.25, 0.75, 0.2417], ["Ga", 0.5, 0.0, 0.2417], ["Ga", 0.75, 0.25, 0.2417], ["Ga", 0.5, 0.5, 0.2417], ["Ga", 0.75, 0.75, 0.2417], ["P", 0.125, 0.375, 0.2014], ["P", 0.375, 0.125, 0.2014], ["P", 0.125, 0.875, 0.2014], ["P", 0.375, 0.625, 0.2014], ["P", 0.625, 0.375, 0.2014], ["P", 0.875, 0.125, 0.2014], ["P", 0.625, 0.875, 0.2014], ["P", 0.875, 0.625, 0.2014], ["Ga", 0.0, 0.25, 0.1611], ["Ga", 0.25, 0.0, 0.1611], ["Ga", 0.0, 0.75, 0.1611], ["Ga", 0.25, 0.5, 0.1611], ["Ga", 0.5, 0.25, 0.1611], ["Ga", 0.75, 0.0, 0.1611], ["Ga", 0.5, 0.75, 0.1611], ["Ga", 0.75, 0.5, 0.1611], ["P", 0.125, 0.125, 0.1208], ["P", 0.375, 0.375, 0.1208], ["P", 0.125, 0.625, 0.1208], ["P", 0.375, 0.875, 0.1208], ["P", 0.625, 0.125, 0.1208], ["P", 0.875, 0.375, 0.1208], ["P", 0.625, 0.625, 0.1208], ["P", 0.875, 0.875, 0.1208], ["Ga", 0.0025, 0.997, 0.0805], ["Ga", 0.2473, 0.2526, 0.0799], ["Ga", 0.9972, 0.4993, 0.0793], ["Ga", 0.2466, 0.7502, 0.0811], ["Ga", 0.4996, 0.0041, 0.081], ["Ga", 0.7524, 0.2517, 0.0796], ["Ga", 0.4995, 0.5019, 0.0803], ["Ga", 0.7447, 0.7564, 0.0809], ["P", 0.1201, 0.3761, 0.0364], ["P", 0.3764, 0.128, 0.0412], ["P", 0.1237, 0.8685, 0.0384], ["P", 0.3735, 0.6305, 0.0416], ["P", 0.6282, 0.3801, 0.0363], ["P", 0.8843, 0.1274, 0.04], ["P", 0.6241, 0.8853, 0.0392], ["P", 0.8635, 0.629, 0.0396], ["Ga", 0.0399, 0.2074, 0.997], ["Ga", 0.2619, 0.9931, 0.0007], ["Ga", 0.971, 0.7666, 0.9998], ["Ga", 0.2691, 0.4909, 0.001], ["Ga", 0.4743, 0.2758, 0.0007], ["Ga", 0.7705, 0.9945, 0.0009], ["Ga", 0.4797, 0.7725, 0.0017], ["Ga", 0.7084, 0.5469, 0.9981], ["N", 0.8433, 0.8414, 0.4386], ["La", 0.0313, 0.9235, 0.6526], ["O", 0.7863, 0.503, 0.9502], ["N", 0.2146, 0.2384, 0.4588], ["O", 0.9995, 0.698, 0.9499], ["O", 0.8617, 0.7258, 0.8643], ["La", 0.2657, 0.1844, 0.5539], ["O", 0.3657, 0.0066, 0.7296], ["N", 0.4631, 0.5125, 0.6918], ["N", 0.6282, 0.8596, 0.8845], ["La", 0.0095, 0.4885, 0.9375], ["N", 0.2712, 0.7327, 0.7019], ["La", 0.3111, 0.5674, 0.7428], ["O", 0.6833, 0.3308, 0.6188], ["O", 0.0107, 0.8773, 0.7267], ["La", 0.9938, 0.0439, 0.9184], ["La", 0.7772, 0.5313, 0.844], ["O", 0.287, 0.2412, 0.6251], ["La", 0.2096, 0.7774, 0.9322], ["La", 0.7792, 0.7937, 0.5672], ["La", 0.0983, 0.622, 0.6679], ["O", 0.9119, 0.0848, 0.6248], ["O", 0.1372, 0.0859, 0.6907], ["O", 0.7799, 0.6184, 0.5353], ["O", 0.14, 0.5246, 0.7918], ["O", 0.8932, 0.2517, 0.7005], ["O", 0.2696, 0.3858, 0.5342], ["N", 0.6401, 0.6583, 0.6101], ["O", 0.9533, 0.2701, 0.9519], ["La", 0.5801, 0.0246, 0.7465], ["Lu", 0.5195, 0.2642, 0.4767], ["N", 0.0246, 0.4663, 0.626], ["N", 0.627, 0.621, 0.4352], ["N", 0.3486, 0.3773, 0.8815], ["La", 0.7981, 0.5338, 0.6365], ["Lu", 0.4757, 0.9613, 0.5486], ["La", 0.8521, 0.2291, 0.8306], ["La", 0.2356, 0.0292, 0.8381], ["La", 0.7609, 0.9018, 0.8338], ["O", 0.7805, 0.0372, 0.5415], ["N", 0.1496, 0.0956, 0.9711], ["O", 0.7692, 0.3996, 0.7896], ["La", 0.4253, 0.6986, 0.6456], ["O", 0.9915, 0.4828, 0.8694], ["La", 0.7317, 0.2774, 0.9411], ["O", 0.2028, 0.717, 0.6149], ["O", 0.6, 0.855, 0.7887], ["O", 0.2142, 0.568, 0.9537], ["La", 0.2429, 0.4714, 0.4732], ["La", 0.6149, 0.4526, 0.7384], ["O", 0.392, 0.5368, 0.6005], ["La", 0.0692, 0.2767, 0.6534], ["La", 0.1698, 0.3608, 0.8375], ["La", 0.4885, 0.274, 0.8456], ["O", 0.598, 0.4013, 0.515], ["N", 0.7011, 0.2054, 0.4584], ["La", 0.0377, 0.774, 0.4814], ["N", 0.4158, 0.3969, 0.4359], ["La", 0.736, 0.1592, 0.6622], ["O", 0.7109, 0.3218, 0.8749], ["N", 0.0966, 0.6001, 0.4351], ["La", 0.2556, 0.2029, 0.7429], ["La", 0.754, 0.7352, 0.9239], ["O", 0.3374, 0.6983, 0.8857], ["La", 0.96, 0.4432, 0.7498], ["La", 0.5328, 0.9938, 0.9273], ["La", 0.988, 0.2219, 0.473], ["La", 0.4666, 0.3663, 0.6417], ["La", 0.354, 0.0542, 0.6571], ["N", 0.526, 0.1816, 0.6863], ["O", 0.4966, 0.5594, 0.784], ["O", 0.906, 0.6507, 0.7821], ["La", 0.5526, 0.5929, 0.5531], ["O", 0.247, 0.7931, 0.7975], ["O", 0.0398, 0.9984, 0.4564], ["O", 0.5246, 0.2055, 0.9515], ["N", 0.3752, 0.8818, 0.9712], ["Lu", 0.9699, 0.0415, 0.5648], ["O", 0.0708, 0.1729, 0.5357], ["La", 0.1817, 0.5247, 0.5763], ["O", 0.2957, 0.9642, 0.5248], ["O", 0.7326, 0.0669, 0.9531], ["Lu", 0.1891, 0.8382, 0.5647], ["O", 0.1471, 0.4078, 0.7092], ["O", 0.854, 0.061, 0.8697], ["O", 0.7834, 0.5404, 0.7086], ["O", 0.1424, 0.0447, 0.7767], ["O", 0.8658, 0.8773, 0.9754], ["O", 0.8673, 0.336, 0.5197], ["O", 0.2591, 0.7988, 0.4499], ["O", 0.0163, 0.2699, 0.7854], ["La", 0.4325, 0.5355, 0.9201], ["Lu", 0.2134, 0.8825, 0.7423], ["La", 0.8276, 0.7619, 0.7207], ["La", 0.0636, 0.6915, 0.825], ["N", 0.9118, 0.7331, 0.6586], ["O", 0.5985, 0.5918, 0.8739], ["O", 0.1531, 0.0034, 0.5999], ["O", 0.1921, 0.6651, 0.525], ["N", 0.9952, 0.8501, 0.5487], ["La", 0.7141, 0.2506, 0.5515], ["La", 0.4776, 0.7248, 0.8317], ["La", 0.2973, 0.2237, 0.9293], ["O", 0.1283, 0.1756, 0.8776], ["O", 0.4326, 0.9229, 0.6087], ["O", 0.7612, 0.0904, 0.7885], ["O", 0.504, 0.1526, 0.5319], ["N", 0.3244, 0.2304, 0.8051], ["N", 0.5742, 0.8105, 0.5229], ["La", 0.773, 0.4889, 0.4801], ["O", 0.4104, 0.0995, 0.8809], ["N", 0.3721, 0.3845, 0.9745], ["La", 0.2589, 0.0201, 0.4543], ["O", 0.7588, 0.9845, 0.7094], ["La", 0.9471, 0.0837, 0.7434], ["La", 0.7104, 0.9925, 0.4747], ["La", 0.4759, 0.7659, 0.4609], ["N", 0.4932, 0.9831, 0.4502], ["N", 0.8982, 0.3813, 0.4318], ["O", 0.593, 0.659, 0.9742], ["O", 0.1196, 0.9021, 0.8837]]}, "structure_after_r2scan": {"lattice_angstrom": [[10.9, 0.0, 0.0], [0.0, 10.9, 0.0], [0.0, 0.0, 33.823]], "sites_fractional": [["Ga", 0.9547, 0.9539, 0.408], ["Ga", 0.2919, 0.2883, 0.4102], ["Ga", 0.0005, 0.495, 0.4027], ["Ga", 0.2049, 0.7106, 0.4052], ["Ga", 0.5063, 0.0057, 0.3968], ["Ga", 0.7725, 0.2766, 0.4089], ["Ga", 0.5191, 0.5096, 0.404], ["Ga", 0.7436, 0.7329, 0.4058], ["P", 0.137, 0.3722, 0.3644], ["P", 0.3716, 0.1328, 0.3646], ["P", 0.1131, 0.8681, 0.3658], ["P", 0.3717, 0.6259, 0.3653], ["P", 0.6333, 0.3754, 0.3632], ["P", 0.8736, 0.1214, 0.3679], ["P", 0.6269, 0.8696, 0.3617], ["P", 0.8737, 0.6214, 0.362], ["Ga", 0.0035, 0.2468, 0.3256], ["Ga", 0.2442, 0.9966, 0.3242], ["Ga", 0.9957, 0.7468, 0.3223], ["Ga", 0.2515, 0.5001, 0.3231], ["Ga", 0.5045, 0.2539, 0.323], ["Ga", 0.7522, 0.0028, 0.3233], ["Ga", 0.4942, 0.7482, 0.3227], ["Ga", 0.7509, 0.4994, 0.322], ["P", 0.125, 0.125, 0.282], ["P", 0.375, 0.375, 0.282], ["P", 0.125, 0.625, 0.282], ["P", 0.375, 0.875, 0.282], ["P", 0.625, 0.125, 0.282], ["P", 0.875, 0.375, 0.282], ["P", 0.625, 0.625, 0.282], ["P", 0.875, 0.875, 0.282], ["Ga", 0.0, 0.0, 0.2417], ["Ga", 0.25, 0.25, 0.2417], ["Ga", 0.0, 0.5, 0.2417], ["Ga", 0.25, 0.75, 0.2417], ["Ga", 0.5, 0.0, 0.2417], ["Ga", 0.75, 0.25, 0.2417], ["Ga", 0.5, 0.5, 0.2417], ["Ga", 0.75, 0.75, 0.2417], ["P", 0.125, 0.375, 0.2014], ["P", 0.375, 0.125, 0.2014], ["P", 0.125, 0.875, 0.2014], ["P", 0.375, 0.625, 0.2014], ["P", 0.625, 0.375, 0.2014], ["P", 0.875, 0.125, 0.2014], ["P", 0.625, 0.875, 0.2014], ["P", 0.875, 0.625, 0.2014], ["Ga", 0.0, 0.25, 0.1611], ["Ga", 0.25, 0.0, 0.1611], ["Ga", 0.0, 0.75, 0.1611], ["Ga", 0.25, 0.5, 0.1611], ["Ga", 0.5, 0.25, 0.1611], ["Ga", 0.75, 0.0, 0.1611], ["Ga", 0.5, 0.75, 0.1611], ["Ga", 0.75, 0.5, 0.1611], ["P", 0.125, 0.125, 0.1208], ["P", 0.375, 0.375, 0.1208], ["P", 0.125, 0.625, 0.1208], ["P", 0.375, 0.875, 0.1208], ["P", 0.625, 0.125, 0.1208], ["P", 0.875, 0.375, 0.1208], ["P", 0.625, 0.625, 0.1208], ["P", 0.875, 0.875, 0.1208], ["Ga", 0.0037, 0.9957, 0.0811], ["Ga", 0.2508, 0.2502, 0.0793], ["Ga", 0.9962, 0.4994, 0.0792], ["Ga", 0.2466, 0.7492, 0.0812], ["Ga", 0.4999, 0.0035, 0.0807], ["Ga", 0.7531, 0.2506, 0.0795], ["Ga", 0.5002, 0.4996, 0.0804], ["Ga", 0.7461, 0.7535, 0.0812], ["P", 0.1194, 0.3728, 0.0374], ["P", 0.381, 0.127, 0.0386], ["P", 0.121, 0.8656, 0.0386], ["P", 0.3712, 0.6254, 0.0419], ["P", 0.6267, 0.3772, 0.0366], ["P", 0.8864, 0.1254, 0.041], ["P", 0.6229, 0.8788, 0.04], ["P", 0.8629, 0.6276, 0.039], ["Ga", 0.0396, 0.2067, 0.9977], ["Ga", 0.259, 0.9883, 0.0015], ["Ga", 0.9661, 0.7668, 0.9984], ["Ga", 0.2643, 0.4871, 0.0014], ["Ga", 0.4808, 0.2777, 0.9968], ["Ga", 0.7704, 0.9908, 0.0037], ["Ga", 0.4776, 0.7652, 0.0023], ["Ga", 0.708, 0.5401, 0.9981], ["N", 0.841, 0.849, 0.436], ["La", 0.0439, 0.9082, 0.6518], ["O", 0.7855, 0.4941, 0.9507], ["N", 0.2222, 0.2386, 0.4602], ["O", 0.9952, 0.6978, 0.9486], ["O", 0.8437, 0.7265, 0.8593], ["La", 0.2693, 0.1872, 0.5557], ["O", 0.3778, 0.001, 0.7286], ["N", 0.4767, 0.5248, 0.6959], ["N", 0.6196, 0.8677, 0.8893], ["La", 0.0084, 0.4888, 0.9354], ["N", 0.2793, 0.7261, 0.7047], ["La", 0.3442, 0.59, 0.7521], ["O", 0.6851, 0.3197, 0.6206], ["O", 0.0184, 0.8713, 0.7267], ["La", 0.9869, 0.0385, 0.9218], ["La", 0.744, 0.5419, 0.8332], ["O", 0.3005, 0.2399, 0.6262], ["La", 0.2051, 0.7746, 0.9328], ["La", 0.7785, 0.7838, 0.5618], ["La", 0.1062, 0.6083, 0.6727], ["O", 0.9138, 0.0679, 0.6267], ["O", 0.1516, 0.0742, 0.6904], ["O", 0.8466, 0.6519, 0.5159], ["O", 0.1627, 0.5242, 0.7896], ["O", 0.9004, 0.2408, 0.7004], ["O", 0.2739, 0.394, 0.5367], ["N", 0.6612, 0.6311, 0.598], ["O", 0.9622, 0.2696, 0.9511], ["La", 0.5809, 0.0395, 0.7505], ["Lu", 0.5151, 0.2641, 0.4761], ["N", 0.0299, 0.4604, 0.628], ["N", 0.6251, 0.6253, 0.4326], ["N", 0.3538, 0.3709, 0.8814], ["La", 0.8104, 0.5247, 0.6371], ["Lu", 0.4872, 0.9623, 0.5505], ["La", 0.8779, 0.2436, 0.8339], ["La", 0.2298, 0.0226, 0.8409], ["La", 0.7606, 0.9251, 0.8411], ["O", 0.7789, 0.042, 0.5413], ["N", 0.1452, 0.0901, 0.9713], ["O", 0.7909, 0.3876, 0.7866], ["La", 0.4195, 0.7018, 0.6516], ["O", 0.0176, 0.4934, 0.8668], ["La", 0.7408, 0.2719, 0.9348], ["O", 0.1921, 0.7301, 0.6189], ["O", 0.5953, 0.8903, 0.7989], ["O", 0.21, 0.564, 0.9538], ["La", 0.2505, 0.48, 0.4747], ["La", 0.6283, 0.4348, 0.7377], ["O", 0.3805, 0.5445, 0.6075], ["La", 0.0775, 0.2637, 0.6534], ["La", 0.1865, 0.3629, 0.8362], ["La", 0.4967, 0.2525, 0.8527], ["O", 0.592, 0.4062, 0.5148], ["N", 0.6982, 0.2109, 0.4562], ["La", 0.012, 0.7591, 0.4846], ["N", 0.4167, 0.399, 0.4349], ["La", 0.7417, 0.1503, 0.6632], ["O", 0.716, 0.3455, 0.8692], ["N", 0.1025, 0.5997, 0.4352], ["La", 0.2547, 0.2041, 0.7452], ["La", 0.7426, 0.7212, 0.922], ["O", 0.3307, 0.6947, 0.887], ["La", 0.9708, 0.4329, 0.7478], ["La", 0.5285, 0.9969, 0.9347], ["La", 0.9933, 0.2313, 0.4742], ["La", 0.474, 0.3689, 0.6461], ["La", 0.3612, 0.0561, 0.6589], ["N", 0.5366, 0.1985, 0.6911], ["O", 0.5582, 0.5701, 0.7895], ["O", 0.9185, 0.6394, 0.7787], ["La", 0.5218, 0.5862, 0.5543], ["O", 0.2678, 0.7879, 0.7972], ["O", 0.0321, 0.0139, 0.4548], ["O", 0.5268, 0.224, 0.9439], ["N", 0.3709, 0.8747, 0.9724], ["Lu", 0.9701, 0.0424, 0.5657], ["O", 0.0734, 0.1746, 0.5366], ["La", 0.1768, 0.5299, 0.5784], ["O", 0.3064, 0.9662, 0.5273], ["O", 0.7191, 0.0749, 0.9603], ["Lu", 0.193, 0.8414, 0.5646], ["O", 0.1524, 0.3849, 0.707], ["O", 0.8272, 0.1004, 0.8821], ["O", 0.7918, 0.5263, 0.7081], ["O", 0.148, 0.0371, 0.7783], ["O", 0.8657, 0.8823, 0.974], ["O", 0.8626, 0.3427, 0.5201], ["O", 0.2728, 0.8008, 0.4475], ["O", 0.0409, 0.2665, 0.784], ["La", 0.4293, 0.5295, 0.9217], ["Lu", 0.2213, 0.8827, 0.7431], ["La", 0.8349, 0.755, 0.7216], ["La", 0.0626, 0.6781, 0.8255], ["N", 0.9194, 0.7193, 0.6616], ["O", 0.5961, 0.6048, 0.8796], ["O", 0.1591, 0.0106, 0.5997], ["O", 0.202, 0.6682, 0.527], ["N", 0.0017, 0.8557, 0.5487], ["La", 0.71, 0.2549, 0.5522], ["La", 0.4829, 0.7492, 0.8407], ["La", 0.2839, 0.2237, 0.9304], ["O", 0.116, 0.176, 0.875], ["O", 0.4494, 0.9273, 0.6113], ["O", 0.7946, 0.0914, 0.794], ["O", 0.5052, 0.1559, 0.5328], ["N", 0.35, 0.2266, 0.8046], ["N", 0.5727, 0.7997, 0.5255], ["La", 0.7678, 0.4913, 0.4784], ["O", 0.3927, 0.084, 0.886], ["N", 0.3657, 0.3808, 0.9742], ["La", 0.2543, 0.0169, 0.4591], ["O", 0.753, 0.9813, 0.7132], ["La", 0.9514, 0.0759, 0.7446], ["La", 0.7179, 0.0038, 0.4726], ["La", 0.4838, 0.7712, 0.4618], ["N", 0.496, 0.9909, 0.4508], ["N", 0.8968, 0.3853, 0.431], ["O", 0.5892, 0.6502, 0.9743], ["O", 0.1048, 0.899, 0.8833]]}, "definitions": "The barrier for holes is the channel's valence edge less the insulator's, and that for electrons is the insulator's conduction edge less the channel's. By our own rule, the glass's valence edge passes over one filled level for every 20 anions, which in oxides usually puts it 0.2 to 0.7 eV under the highest, and with nitrogen can put it further. Its conduction edge passes over up to as many empty levels that are spread over fewer than ten atoms.", "run_times": ["r²SCAN and HSE06 on the channel's crystal in our DFT code (8 atoms): 15 s on 16 vCPUs (AMD EPYC).", "melt, quench and vibrations of the glass with PET-MAD, 6 runs (92 atoms): 1,698 to 2,398 s each on 4 vCPUs (AMD EPYC).", "r²SCAN relaxation of the glass in our DFT code, 6 runs (92 atoms): 297 to 1,045 s each on 16 vCPUs (AMD EPYC).", "levels of the glass in our DFT code, once with HSE06 and twice with dielectric-dependent PBE0, 6 runs (92 atoms): 598 to 1,269 s each on 16 vCPUs (AMD EPYC, Intel Xeon).", "melt and quench of the insulator on the channel with PET-MAD, 10 runs (209 atoms): 446 to 1,494 s each on 16 vCPUs (AMD EPYC, Intel Xeon).", "r²SCAN relaxation of the stack in our DFT code, 10 runs (209 atoms): 234 to 808 s each on 16 vCPUs (AMD EPYC, Intel Xeon)."]}